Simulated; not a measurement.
{"formula": "Zr2RhIrBi2", "space_group": "Pm", "property": "electric field gradients and quadrupole couplings", "method": {"name": "r²SCAN", "program": "dft", "known_error": "These runs use's own PAW data, which differ from the ground state's."}, "notes": ["Spin–orbit coupling is left out, which can move the gradients at and beside Ir and Bi. In our tests it moved some heavy elements' by next to nothing, and Bi's in Bi₂Se₃ by over half."], "caution": "Some of these results are doubtful; see the notes after them.", "structure": {"cell": {"a": 7.871, "b": 4.544, "c": 15.067, "beta": 100.01}, "sites": [["Zr", "1a", 0, 0, 0], ["Zr", "1a", 0.249, 0, 0.749], ["Zr", "1a", 0.4984, 0, 0.4986], ["Zr", "1a", 0.7494, 0, 0.2493], ["Zr", "1b", 0.002, 0.5, 0.5001], ["Zr", "1b", 0.2513, 0.5, 0.2501], ["Zr", "1b", 0.5012, 0.5, 0.0001], ["Zr", "1b", 0.7519, 0.5, 0.7498], ["Rh", "1a", 0.0628, 0, 0.1879], ["Rh", "1a", 0.5632, 0, 0.6868], ["Rh", "1a", 0.8128, 0, 0.4366], ["Rh", "1b", 0.5635, 0.5, 0.1878], ["Ir", "1a", 0.3128, 0, 0.9371], ["Ir", "1b", 0.0625, 0.5, 0.687], ["Ir", "1b", 0.3124, 0.5, 0.4367], ["Ir", "1b", 0.8131, 0.5, 0.9369], ["Bi", "1a", 0.122, 0, 0.3737], ["Bi", "1a", 0.3755, 0, 0.1261], ["Bi", "1a", 0.6245, 0, 0.8732], ["Bi", "1a", 0.8719, 0, 0.623], ["Bi", "1b", 0.1261, 0.5, 0.8749], ["Bi", "1b", 0.3787, 0.5, 0.6255], ["Bi", "1b", 0.6282, 0.5, 0.3745], ["Bi", "1b", 0.8763, 0.5, 0.1261]], "relaxed_in": "r²SCAN", "starting_structure": "a calculated one from the Open Quantum Materials Database"}, "values": {"sites": {"Zr1": {"Vzz_1e21_V_per_m2": 1.45, "asymmetry": 0.1, "isotope": "91Zr", "quadrupole_coupling_size_MHz": 6.16, "highest_NQR_line_MHz": 1.84}, "Zr2": {"Vzz_1e21_V_per_m2": 1.6, "asymmetry": 0.2, "isotope": "91Zr", "quadrupole_coupling_size_MHz": 6.83, "highest_NQR_line_MHz": 2.03}, "Zr3": {"Vzz_1e21_V_per_m2": -1.75, "asymmetry": 0.96, "isotope": "91Zr", "quadrupole_coupling_size_MHz": 7.46, "highest_NQR_line_MHz": 1.99}, "Zr4": {"Vzz_1e21_V_per_m2": -0.154, "asymmetry": 0.77, "isotope": "91Zr", "quadrupole_coupling_size_MHz": 0.656, "highest_NQR_line_MHz": 0.18}, "Zr5": {"Vzz_1e21_V_per_m2": -1.77, "asymmetry": 0.97, "isotope": "91Zr", "quadrupole_coupling_size_MHz": 7.54, "highest_NQR_line_MHz": 2.01}, "Zr6": {"Vzz_1e21_V_per_m2": -1.59, "asymmetry": 0.1, "isotope": "91Zr", "quadrupole_coupling_size_MHz": 6.75, "highest_NQR_line_MHz": 2.02}, "Zr7": {"Vzz_1e21_V_per_m2": 1.39, "asymmetry": 0.1, "isotope": "91Zr", "quadrupole_coupling_size_MHz": 5.92, "highest_NQR_line_MHz": 1.77}, "Zr8": {"Vzz_1e21_V_per_m2": -1.69, "asymmetry": 0.97, "isotope": "91Zr", "quadrupole_coupling_size_MHz": 7.2, "highest_NQR_line_MHz": 1.91}, "Rh1": {"Vzz_1e21_V_per_m2": -0.125, "asymmetry": 0.29}, "Rh2": {"Vzz_1e21_V_per_m2": 0.121, "asymmetry": 0.22}, "Rh3": {"Vzz_1e21_V_per_m2": -0.088, "asymmetry": 0.78}, "Rh4": {"Vzz_1e21_V_per_m2": -0.161, "asymmetry": 0.23}, "Ir1": {"Vzz_1e21_V_per_m2": 0.23, "asymmetry": 0.19, "isotope": "191Ir", "quadrupole_coupling_size_MHz": 4.63, "highest_NQR_line_MHz": 2.33}, "Ir2": {"Vzz_1e21_V_per_m2": 0.21, "asymmetry": 0.76, "isotope": "191Ir", "quadrupole_coupling_size_MHz": 4.15, "highest_NQR_line_MHz": 2.27}, "Ir3": {"Vzz_1e21_V_per_m2": 0.145, "asymmetry": 0.65, "isotope": "191Ir", "quadrupole_coupling_size_MHz": 2.85, "highest_NQR_line_MHz": 1.53}, "Ir4": {"Vzz_1e21_V_per_m2": 0.2, "asymmetry": 0.39, "isotope": "191Ir", "quadrupole_coupling_size_MHz": 4.0, "highest_NQR_line_MHz": 2.05}, "Bi1": {"Vzz_1e21_V_per_m2": 9.24, "asymmetry": 0.99, "isotope": "209Bi", "quadrupole_coupling_size_MHz": 94.3, "highest_NQR_line_MHz": 14.4}, "Bi2": {"Vzz_1e21_V_per_m2": 7.62, "asymmetry": 0.13, "Vzz_axis": "towards a neighbouring Ir", "isotope": "209Bi", "quadrupole_coupling_size_MHz": 77.8, "highest_NQR_line_MHz": 12.9}, "Bi3": {"Vzz_1e21_V_per_m2": -8.0, "asymmetry": 0.06, "Vzz_axis": "towards a neighbouring Rh", "isotope": "209Bi", "quadrupole_coupling_size_MHz": 81.6, "highest_NQR_line_MHz": 13.6}, "Bi4": {"Vzz_1e21_V_per_m2": -9.61, "asymmetry": 0.83, "Vzz_axis": "at 34° to its shortest bond (to Rh)", "isotope": "209Bi", "quadrupole_coupling_size_MHz": 98.1, "highest_NQR_line_MHz": 15.4}, "Bi5": {"Vzz_1e21_V_per_m2": 1.2, "asymmetry": 0.28, "Vzz_axis": "at 43° to its shortest bond (to Ir)", "isotope": "209Bi", "quadrupole_coupling_size_MHz": 12.2, "highest_NQR_line_MHz": 2.02}, "Bi6": {"Vzz_1e21_V_per_m2": -9.56, "asymmetry": 0.95, "Vzz_axis": "along b", "isotope": "209Bi", "quadrupole_coupling_size_MHz": 97.6, "highest_NQR_line_MHz": 15.0}, "Bi7": {"Vzz_1e21_V_per_m2": 9.19, "asymmetry": 0.18, "Vzz_axis": "towards a neighbouring Ir", "isotope": "209Bi", "quadrupole_coupling_size_MHz": 93.7, "highest_NQR_line_MHz": 15.6}, "Bi8": {"Vzz_1e21_V_per_m2": 8.19, "asymmetry": 0.12, "Vzz_axis": "towards a neighbouring Ir", "isotope": "209Bi", "quadrupole_coupling_size_MHz": 83.5, "highest_NQR_line_MHz": 13.9}}}, "ground_state": {"method": "r²SCAN", "program": "dft", "energy_above_hull_meV_per_atom": 0, "magnetic_order": "none"}, "notes_on_the_results": {"notes": ["The gradients are for atoms at rest. Vzz is the tensor's principal value of largest size. A coupling is the size of eQVzz/h, for the isotope's tabulated quadrupole moment Q (Stone, IAEA, INDC(NDS)-0833, 2021, and for Bi arXiv:2503.19488). A site's number counts its element's sites in the structure's order.", "By Löwdin's projections in the DFT code, Bi1's p orbital along the axis of Vzz holds 1.18 electrons, and the two across it 1.21 each on average; Bi4's p orbital along the axis of Vzz holds 1.22 electrons, and the two across it 1.20 each on average; Bi6's p orbital along the axis of Vzz holds 1.23 electrons, and the two across it 1.20 each on average. These counts move charge from anions to cations, so they compare only between sites with like neighbours, and to about 0.03 electron. In our tests an imbalance of under 0.2 electron followed the gradient poorly.", "The gradient at Ir1, Ir2, Ir3 and Ir4 is less sure than the known error says.", "Where the asymmetry is near 1, Vzz's sign and axis say little.", "The remaining notes are on the crystal's structure and ground state.", "The ground state's band edges weren't searched for again with spin–orbit coupling, so its gap with that may be too wide.", "Spin–orbit coupling narrows the gap in r²SCAN little, if at all. In our tests on such compounds of Pb, Bi or Po, that gap was typically 20 to 30% narrower than HSE06's, which may itself be too wide."]}, "run_times": {"this_property": ["r²SCAN single point with electric field gradients (24 atoms, 64 k-points): 3.1 min on 4 vCPUs (Intel Xeon).", "r²SCAN single point (24 atoms, 64 k-points): 44 s on 16 vCPUs (AMD EPYC).", "Together these used 24 vCPU-minutes."]}}